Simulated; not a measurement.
{"formula": "RbO2H2F", "space_group": "P-42_1m", "property": "lattice thermal conductivity", "of": {"temperature_K": 300}, "method": {"name": "the phonons' Boltzmann equation with three-phonon, four-phonon and isotope scattering, and wave-like tunnelling between branches, on forces from r²SCAN", "program": "The DFT code, phono3py 4.13 and FourPhonon 1.3, with our own scripts for the force constants", "known_error": "In our tests near 300 K, some in PBEsol, crystals that were too anharmonic for this method or had imaginary modes came out at 0.3 to 4 times the measured value."}, "notes": ["An element's sites are numbered in the order in which the structure lists them.", "Wavevectors q are in the reciprocal axes of the conventional cell.", "The remaining notes are on the crystal's structure and ground state.", "The gap in r²SCAN is typically 20 to 30% too narrow, by our tests."], "caution": "Some of these results are doubtful; see the notes after them.", "structure": {"cell": {"a": 12.062, "c": 4.346}, "sites": [["Rb", "2a", 0, 0, 0], ["Rb", "2c", 0, 0.5, 0.2679], ["Rb", "4e", 0.2355, 0.7355, 0.2547], ["O", "8f", 0.0022, 0.2122, 0.3599], ["O", "8f", 0.0083, 0.2179, 0.6937], ["H", "8f", 0.038, 0.7147, 0.7361], ["H", "8f", 0.0682, 0.2585, 0.3007], ["F", "4e", 0.1124, 0.6124, 0.7782], ["F", "4e", 0.3344, 0.8344, 0.7615]], "relaxed_in": "r²SCAN", "starting_structure": "a measured one from the Crystallography Open Database"}, "values": {"conductivity_W_per_m_K": null}, "ground_state": {"method": "r²SCAN", "program": "dft", "energy_above_hull_meV_per_atom": 146, "magnetic_order": "none"}, "notes_on_the_results": {"notes": ["The conductivity isn't settled, since the calculation gives its phonons a mean width of 21.7% of their frequencies, counting none as over 100%, which is too wide for the method, whose limit is 8%. That width may be the method's error, since the crystal has stiff bonds, with phonons up to 3174 cm⁻¹, and where such bonds swing, as in a molecular ion, this method can overstate four-phonon scattering. Without four-phonon scattering, whose calculated rates are unsure once they are so high, the mean width would be 7.5%. The fitted force constants give no imaginary phonon.", "The solution itself came to 1.06 W/(m K), as a mean over directions. That and the figures below may be far off, and count as no values. In our tests, crystals that were too anharmonic mostly came out at 0.4 to 0.9 times their measured conductivities, but CuI at 4 times. The force constants were fitted to the forces in 36 randomly displaced supercells, with Born charges found by perturbation theory with r²SCAN.", "By direction, the solution came to 1.15 W/(m K) in the plane of a and b, and 0.88 along c.", "The heat capacity is 1.94 MJ/(m³ K). In displacements as large as classical thermal motion's, the cubic forces are 23% of the harmonic ones. The strongest bonds set that figure, which says little of a loosely held atom. Over all the modes, most of which carry little heat, the phonons' widths are on average 21.7% of their frequencies, and would be 7.5% without four-phonon scattering. Four-phonon collisions make 46% of the scattering of those that carry the heat.", "Half of the heat is carried by phonons below 31 cm⁻¹, and nine tenths below 129, in a spectrum that reaches 3174 and whose widest gap runs from 1557 to 2889. Half is carried by free paths of over 2.4 nm, in modes that hold 0.86% of the heat capacity. Half is carried by phonons that are faster than 1.6 km/s, and half by those that live longer than 1.6 ps. These medians follow whichever modes still carry the heat, so more scattering can raise them.", "By frequency, in steps of 50 cm⁻¹ from zero, the shares of the heat are 69, 20, 2, 1, 2, 0, 0 and 3%, with 3% above 400. By branch, counted from the lowest at each wavevector, the first 6 carry 16, 27, 11, 7, 2 and 2%, and the other 138 together 35%.", "These are the 8 modes with the largest shares of the heat on this mesh of 99 wavevectors, each with its number of equivalent wavevectors, its frequency, speed and lifetime, and their joint share: branch 2 at q = (1/3, 0, 0), ×4, 19 cm⁻¹, 1.9 km/s, 7.3 ps, 8.7%; branch 3 at q = (0, 0, 1/11), ×2, 24 cm⁻¹, 3.4 km/s, 5.7 ps, 6.8%; branch 2 at q = (1/3, 0, 1/11), ×8, 23 cm⁻¹, 1.8 km/s, 3.5 ps, 5.9%; branch 4 at q = (1/3, 0, 0), ×4, 31 cm⁻¹, 2.8 km/s, 2.2 ps, 5.6%; branch 1 at q = (1/3, 0, 0), ×4, 15 cm⁻¹, 1.7 km/s, 4.2 ps, 3.9%; branch 2 at q = (1/3, 0, 2/11), ×8, 30 cm⁻¹, 1.6 km/s, 2.7 ps, 2.7%; branch 1 at q = (0, 0, 1/11), ×2, 12 cm⁻¹, 1.8 km/s, 7.8 ps, 2.7%; branch 2 at q = (0, 0, 1/11), ×2, 12 cm⁻¹, 1.8 km/s, 7.8 ps, 2.7%. The modes nearest Γ also stand for the longer waves that the mesh misses, so their shares, and those of the lowest frequencies, depend on the mesh. The four-phonon rates are sampled at random, so the lifetime and share of a mode that is scattered mostly that way can be far off.", "It would be 17% higher without four-phonon scattering, the same with one isotope of each element, and the same by relaxation times. Tunnelling between modes gives 84% of it, or 0.89 W/(m K), which is left out of the shares of the heat above. Our own correction for the longest sound waves, which phono3py's mesh samples poorly, gives 3% of the conductivity. In grains of 100 nm, whose walls scatter every phonon, it is 1.05 W/(m K), or 99% as much. That includes 0.89 W/(m K) of tunnelling, which was calculated again with the walls' scattering added to the modes' widths. Of the heat in those grains, tunnelling aside, half is carried below 31 cm⁻¹ and nine tenths below 141, and the lowest three branches carry 52%. With tunnelling, the conductivity within such a grain is 1.14 W/(m K) along a, 1.14 along b and 0.87 along c. Tunnelling isn't calculated again for the mean values without four-phonon scattering and with one isotope of each element, but is held at 0.89 W/(m K).", "By the fitted force constants, the lowest optical mode at Γ is 35 cm⁻¹, moving the atoms mostly along c, with 53% of its kinetic energy on Rb (52% on Rb3), 34% on O (18% on O1 and 16% on O2) and 12% on F (10% on F2); and the lowest mode of the waves that double the cell, at X, is 22 cm⁻¹, moving the atoms mostly along c, with 60% of its kinetic energy on Rb (35% on Rb3 and 15% on Rb2), 25% on O (13% on O2 and 12% on O1) and 14% on F. Under 40 cm⁻¹ the fit can be off by tens of cm⁻¹, and can hide a weak instability. A mode can be low because its atoms are heavy, so these shares needn't show which atom is held most loosely.", "At 300 K its phonons are strongly damped. Heat then also shifts their frequencies, which is left out, and can change the value by a third or more. The widths and the four-phonon share may be too high, and the conductivity too low, since the crystal has stiff bonds, with phonons up to 3174 cm⁻¹, and where such bonds swing, as in a molecular ion, this method can overstate four-phonon scattering. Hydrogen's zero-point motion is large, and its effect on the force constants is left out. In our test, r²SCAN gave LiH 1.5 times its measured conductivity, and NaH 3 times a pressed pellet's.", "A separate calculation of its harmonic spectrum, by frozen waves, found no imaginary mode at its own wavevectors."]}, "run_times": {"this_property": ["Drawing of randomly displaced supercells: 3 s on 4 vCPUs (AMD EPYC).", "r²SCAN single point, 40 runs: from 6 s (144 atoms, 1 k-point) to 76 s (240 atoms, 4 k-points) on 16 vCPUs, summing to 11 min.", "r²SCAN DFPT permittivity and Born charges with their ground state (48 atoms, 16 k-points, further k-points of its own for the field's response): 21 s on 16 vCPUs (Intel Xeon).", "phono3py and FourPhonon, phonon Boltzmann transport with three-phonon scattering and randomly sampled four-phonon processes, after a fit of force constants to given forces (48 atoms, 99 three-phonon q-points): 7.8 min on 16 vCPUs (AMD EPYC).", "Together these used 5.2 vCPU-hours."]}}